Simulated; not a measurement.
{"formula": "Bi2OS2", "space_group": "Cmc2_1", "property": "band gap", "method": {"name": "HSE06, without phonons or spin–orbit coupling, but for the values that name the coupling", "program": "dft", "known_error": "In our tests on 56 compounds of Tl, Pb or Bi, HSE06 without spin–orbit coupling missed the measured gap by 0.5 eV on average, and was usually too wide."}, "notes": ["HSE06's band edges were sought on its k-mesh, at points where the ground state's bands lie at or near their edges, and where its own levels pointed to a narrower gap. So a place that symmetry doesn't fix is usually taken from those bands, and is only rough.", "The change that spin–orbit coupling makes to the gap is from HSE06 made self-consistent with it.", "In our tests on 16 gaps under 4 eV, HSE06 with the coupling was 0.2 eV narrower than measured on average, and it can be 1 eV narrower in an ionic crystal.", "Coordinates of k are in the reciprocal axes of the conventional cell."], "caution": "The crystal's structure or ground state is in some doubt; see the notes after the results.", "values": {"band_gap_eV": 2.05, "gap_type": "indirect", "valence_top_at": "near k = (0.38, 1, 0)", "conduction_bottom_at": "near k = (0, 0.72, 0)", "least_direct_gap_eV": 2.18, "least_direct_gap_at": "near k = (0.38, 1, 0)", "band_gap_with_spin_orbit_eV": 1.29, "least_direct_gap_with_spin_orbit_eV": 1.59}, "measured": ["Measured on Bi2OS2 (tetragonal layered, CeOBiS2 type, P4/nmm): band gap 0.99 eV (powder, diffuse reflectance).", "Measured on Bi2S2O (P4/nmm): optical gap 0.99 eV (from a Tauc plot that assumes a direct transition, at an unstated temperature, by diffuse reflectance, on a powder)."], "structure": {"cell": {"a": 3.924, "b": 15.401, "c": 7.515}, "sites": [["Bi", "4a", 0, 0.0577, 0], ["Bi", "4a", 0, 0.3298, 0.1389], ["O", "4a", 0, 0.1005, 0.7203], ["S", "4a", 0, 0.2989, 0.5002], ["S", "4a", 0, 0.4545, 0.8685]], "relaxed_in": "r²SCAN", "starting_structure": "a calculated one from the Alexandria database"}, "ground_state": {"method": "r²SCAN", "program": "dft", "energy_above_hull_meV_per_atom": 33, "band_gap_eV": 1.72, "band_gap_with_spin_orbit_eV": 1.0, "magnetic_order": "none"}, "notes_on_the_results": {"notes": ["The remaining notes are on the crystal's structure and ground state.", "The crystal lies 33 meV per atom above another structure of this formula, one from the Materials Project in space group P4/nmm."]}, "run_times": {"this_property": ["HSE06 single point with band energies, 2 runs (10 atoms, bands at 4 k-points): 26 s (36 k-points) and 27 s (48 k-points) on 16 vCPUs (AMD EPYC).", "HSE06+SOC single point with band energies (10 atoms, 36 k-points, bands at 4 k-points): 3.5 min on 16 vCPUs (Intel Xeon).", "Together these used 70 vCPU-minutes."]}}